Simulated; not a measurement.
{"formula": "CsAg2F7", "space_group": "C2/c", "property": "relaxed structure and formation energy", "method": {"name": "r²SCAN", "program": "dft", "known_error": "On oxides and halides in our tests, it missed measured formation enthalpies by 0.07 eV per atom and volumes by 1% on average. Its competing phases and elements may have used any of our builds. Put on one zero, their energies agreed within 0.13 meV per atom in nine of ten, but about one magnetic run in fifty ended in another state."}, "notes": ["A learned potential took the relaxation's first steps, and DFT finished it. No distortion of lower symmetry was looked for, except any that an order of spins or orbitals brings, so the crystal may be unstable against one.", "The hull is built from a list of measured and predicted phases of these elements, in the same method. Most of those were relaxed by a learned potential and then loosely by DFT, which in a few left the potential's cell as it was.", "In our tests the cohesive energies of 22 transition metals missed by 0.4 eV per atom on average, and a compound carries its elements' errors in proportion.", "A label such as F1 counts that element's sites, in the structure's order.", "The formation energy is relative to bcc Cs, fcc Ag and F₂ molecules.", "Our list of phases has no other structure of this formula, so none was compared.", "In our tests on oxides and fluorides of Cu or Ag that is beyond divalent, the gap in r²SCAN was typically 45 to 65% narrower than HSE06's, which may itself be too wide."], "values": {"formation_energy_eV_per_atom": -1.63, "energy_above_hull_meV_per_atom": 0, "cohesive_energy_eV_per_atom": 2.89, "band_gap_eV": 1.48, "gap_is_direct": false, "least_direct_gap_eV": 1.52, "density_g_per_cm3": 4.51, "volume_Å3_per_atom": 17.73, "magnetic_order": "none", "dimensions_of_bonding": 3, "is_polar": false, "nearest_neighbours_Å": {"Ag–F": 1.9, "Cs–F": 3.01}, "neighbours": {"Cs": "12 F at 3.01 to 3.62 Å [2 more F at 3.99 Å]", "Ag": "6 F (4 at 1.90 to 2.00 and 2 at 2.54 to 2.63 Å) [AgF₆ octahedron, uneven bonds, angles 78 to 102°]", "F1": "2 Ag at 2.00 Å (129° apart) and 2 Cs at 3.62 Å", "F2": "1 Ag at 1.90 Å and 2 Cs at 3.01 and 3.16 Å", "F3": "2 Ag at 1.91 and 2.54 Å (130° apart) and 1 Cs at 3.22 Å", "F4": "2 Ag at 1.93 and 2.63 Å (102° apart) and 2 Cs at 3.12 and 3.24 Å"}, "shortest_distances_of_other_pairs_Å": {"Ag–Ag": 3.57}, "lowest_mixture_of_other_formulas": [{"formula": "CsAgF4", "space_group": "P2_1/c", "share_of_atoms": 0.6, "formation_energy_eV_per_atom": -1.933, "structure_is_by_analogy": true}, {"formula": "AgF3", "space_group": "R-3c", "share_of_atoms": 0.4, "formation_energy_eV_per_atom": -1.162, "structure_is_from": "our own calculations"}], "energy_above_that_mixture_meV_per_atom": -5}, "structure": {"cell": {"a": 11.32, "b": 10.771, "c": 6.728, "beta": 120.16}, "sites": [["Cs", "4e", 0, 0.1919, 0.25], ["Ag", "8f", 0.1828, 0.3962, 0.865], ["F", "4e", 0, 0.6837, 0.25], ["F", "8f", 0.1404, 0.0359, 0.0284], ["F", "8f", 0.1285, 0.4591, 0.4639], ["F", "8f", 0.2376, 0.2474, 0.7739]], "relaxed_in": "r²SCAN", "before_relaxation": {"source": "a guess, made by putting other elements into another crystal's structure, and relaxing or resizing it with learned potentials", "space_group": "C2/c", "cell": {"a": 11.225, "b": 10.659, "c": 7.001, "beta": 122.87}, "sites": [["Cs", "4e", 0, 0.1952, 0.25], ["Ag", "8f", 0.1897, 0.3963, 0.8674], ["F", "4e", 0, 0.6814, 0.25], ["F", "8f", 0.1276, 0.039, 0.0297], ["F", "8f", 0.1432, 0.4542, 0.4673], ["F", "8f", 0.2387, 0.2434, 0.7791]]}}, "notes_on_the_results": {"notes": ["Through its 6 F, Ag shares an edge with 1 Ag, and corners with 3 Ag (Ag–F–Ag 129 to 130°). That count leaves out Cs.", "No moments survive from a start with parallel spins.", "The band gap is indirect, from Γ to a point near k = (0.49, 0, −0.04). At their nearest, the two edges' k-points lie 0.30 Å⁻¹ apart. The least direct gap lies at a point near k = (0.35, 0.03, −0.03). Here k is in the reciprocal axes of the conventional cell."]}, "run_times": {"relaxation_and_ground_state": ["The learned potential PET-MAD, first guess at the structure, which DFT may not use (20 atoms): 13 s on 4 vCPUs (Intel Xeon).", "r²SCAN single point (20 atoms, 32 k-points, spin-polarised): 40 s on 4 vCPUs (Intel Xeon).", "r²SCAN single point (20 atoms, 120 k-points): 6 s on 16 vCPUs (AMD EPYC).", "r²SCAN relaxation (20 atoms, 32 k-points, 6 steps): 14 s on 16 vCPUs (Intel Xeon).", "r²SCAN single point with band energies, 2 runs (20 atoms, 32 k-points): 12 s (bands at 63 k-points) and 14 s (bands at 30 k-points) on 16 vCPUs (Intel Xeon).", "r²SCAN single point with band energies (20 atoms, 32 k-points, bands at 15 k-points): 19 s on 4 vCPUs (Intel Xeon).", "Together these used 17 vCPU-minutes."]}}